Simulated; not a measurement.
{"material": "amorphous Ge₂₆As₁₉Sn₅Te₅₀", "nominal_atomic_percent": {"As": 19.0, "Ge": 26.0, "Sn": 5.0, "Te": 50.0}, "how_its_cells_were_made": "A learned potential (a NEP) cooled 6 melts of about 100 atoms (starting temperature 1200 K) at 0.7 K/ps, under 0.3 GPa, and another, PET-MAD, annealed them. VASP, in r²SCAN+rVV10 without spin, then relaxed each glass's atoms and volume at 0 K. The melts were cooled under a load, which was chosen to bring six trial glasses near their measured densities. So fast a quench leaves more disorder than a real glass has, and the composition may really crystallise or unmix.", "cells": 6, "density": {"method": "The volume that VASP's r²SCAN+rVV10 gave after the learned potential's quench.", "known_error": "It was about 4% under the measured density in 32 chalcogenide glasses and films.", "g_per_cm3": 5.35}, "thermal_conductivity": {"method": "Calculated by the harmonic theory of Allen and Feldman, in r²SCAN+rVV10 without spin, by our plane-wave PAW DFT code. That relaxed each cell's atoms again at its volume, to 0.003 eV/Å, and found its force constants by perturbation theory, at 300 eV and Γ. They were interpolated to 4×4×4 wavevectors, with the long-ranged forces of the Born charges. Those forces are left out in cells 1, 2, 3 and 4, where the filled and empty levels at that k-point, which may be a defect's, lie within 0.5 eV, and the levels there are smeared by 0.05 eV. A mode's diffusivity sums its couplings to the others by the heat flux, and we gave that sum's delta function a Gaussian's standard deviation of 0.3 to 0.34 meV, which is four spacings of the lower half of the modes. The modes have Bose–Einstein statistics, and the structure is frozen at every temperature. Anharmonicity, the long free paths of sound waves, any electrons' heat and a film's interfaces are left out.", "known_error": "It usually reads low, and it failed its check on changes. For about 35 chalcogenide glasses and films at room temperature, it gave a median of about 0.75 of the measured value, and 0.6 to 1.15 for eight in ten. Most bulk selenides read about 0.7, as did Ge₂Sb₂Te₅, the best-measured film, while one laboratory's films and two Te-rich glasses mostly read high. It followed the changes among bulk Ge–Ga–Se glasses, but among like tellurides it did worse than assuming none. Other temperatures are unchecked, and many such glasses soften or crystallise below 600 K.", "numerical_tests": "In tests on about ten chalcogenide cells, another k-point moved the value at 300 K by up to 4%, and the recommended 500 eV by about 1% at most. Leaving out the Born charges' forces lowered it by 2 to 6%. VASP's force constants, with our own sum, gave 7% more in one cell. Twice the atoms moved GeSe₂'s by −1 ± 3%.", "at_300_k_w_per_m_k": 0.137, "its_standard_error_over_the_cells": 0.002, "by_cell_at_300_k_w_per_m_k": {"1": 0.144, "2": 0.135, "3": 0.131, "4": 0.143, "5": 0.131, "6": 0.137}, "thermal_diffusivity_at_300_k_mm2_per_s": 0.109, "by_temperature_w_per_m_k": {"100 K": 0.128, "150 K": 0.133, "200 K": 0.135, "250 K": 0.136, "300 K": 0.137, "400 K": 0.138, "500 K": 0.138, "600 K": 0.138}}, "minimum_thermal_conductivity": {"method": "Cahill and Pohl's formula, for comparison, with the speeds of sound from Voigt's averages of VASP's r²SCAN+rVV10 elastic constants. For those a learned potential proposed how the ions follow a strain.", "known_error": "It reads high. For about 35 chalcogenides, the value at 300 K was a median 1.3 times the measured one, and 1.1 to 2.1 for eight in ten. Such cells' Young's moduli average about 14% under the measured ones, so the speeds are probably a little low.", "longitudinal_and_transverse_speeds_km_per_s": [2.4, 1.33], "at_300_k_w_per_m_k": 0.28, "at_high_temperature_w_per_m_k": 0.28}, "thermodynamics": {"method": "Our harmonic sums over the same r²SCAN+rVV10 modes of our DFT code, at constant volume.", "known_error": "They weren't checked against measurements. They leave out anharmonicity, expansion, the glass transition and the configurational entropy.", "heat_capacity_j_per_g_k": {"100 K": 0.186, "150 K": 0.213, "200 K": 0.225, "250 K": 0.231, "300 K": 0.234, "400 K": 0.238, "500 K": 0.239, "600 K": 0.24}, "vibrational_entropy_at_300_k_j_per_k_and_mole_of_atoms": 45.3, "zero_point_energy_mev_per_atom": 21.9}, "vibrations": {"method": "Our sums over the same harmonic r²SCAN+rVV10 modes and Allen–Feldman diffusivities of our DFT code, with the cells pooled. A participation ratio is 1 where all atoms share a mode's energy equally.", "known_error": "They weren't checked against measurements. In four cells of various glasses, VASP's wavenumbers agreed within about 5 cm⁻¹ (root mean square). So small a cell describes the lowest band poorly, and overstates a localised mode's participation ratio.", "columns": ["per cent of the modes", "their mean diffusivity in mm²/s", "per cent of the conductivity at 300 K", "their mean participation ratio at Γ", "per cent of the infrared intensity at Γ, by the Born charges of cells 5 and 6"], "by_wavenumber_per_cm": {"0 to 20": [2.7, 0.488, 12.3, 0.33, 0.3], "20 to 40": [10.2, 0.279, 26.9, 0.43, 3.1], "40 to 60": [13.8, 0.192, 25.0, 0.45, 6.6], "60 to 80": [14.3, 0.135, 18.1, 0.44, 8.1], "80 to 100": [10.1, 0.087, 8.2, 0.36, 6.9], "100 to 120": [6.3, 0.046, 2.7, 0.22, 6.8], "120 to 140": [6.2, 0.03, 1.7, 0.16, 8.5], "140 to 160": [5.4, 0.021, 1.0, 0.13, 8.4], "160 to 180": [5.8, 0.019, 1.0, 0.11, 12.3], "180 to 200": [6.7, 0.017, 1.0, 0.11, 13.3], "200 to 220": [7.5, 0.02, 1.3, 0.12, 12.8], "220 to 240": [5.9, 0.012, 0.6, 0.09, 8.4], "240 to 260": [4.0, 0.008, 0.3, 0.06, 3.5], "260 to 280": [1.0, 0.002, 0.0, 0.03, 0.9], "280 to 300": [0.1, 0.0, 0.0, 0.03, 0.1]}}, "run_times": ["r²SCAN+rVV10 relaxation, perturbation theory and Allen–Feldman sums in our DFT code, 4 runs (96 to 104 atoms): 927 to 3,082 s each on 16 vCPUs (AMD EPYC).", "r²SCAN+rVV10 relaxation, perturbation theory with a field and Allen–Feldman sums in our DFT code, 2 runs (96 to 104 atoms): 1,085 to 3,221 s each on 16 vCPUs (AMD EPYC)."]}